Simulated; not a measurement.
{"fragment": "Ta(N(CH3)2)5(NH)", "formula": "TaC10H31N6", "face": "ε-TaN(10-11)", "about": "Part of a network of reactions for the thermal atomic layer deposition of TaN on itself. The slab was cut from the crystal at rev-vdW-DF2's lattice (a = 5.210, c = 2.913 Å), and is 9.2 Å thick, with its lowest 58% of atoms held and N outermost. In rev-vdW-DF2 it had the lowest surface energy of 12 endings with the film's own formula, of 4 low-index faces that aren't polar, each in its smallest cell. In rev-vdW-DF2's tests of this slab with Cl, CO and an adatom, a finer k-mesh than the energies' moved an energy of adsorption by up to 0.02 eV (0.7%), a wider cell (where the site was the same) by 0.006 eV (0.3%), and more held layers by 0.03 eV (1.1%), where the percentages are of those energies' mean size. Vibrations are taken on a rigid slab, so by the reduced mass the stretch of a bond to one of its N, other than H's, can be a quarter or more too low. The film is taken to be this form of the crystal, though it may grow in another, or be amorphous.", "method": "Plane-wave PAW DFT. rev-vdW-DF2 made the structures and vibrations, from starts that learned potentials proposed, and r²SCAN+rVV10, optB88-vdW and RPBE are single points on those structures. optB88-vdW is close kin to rev-vdW-DF2, so their agreement shows little, and RPBE has no dispersion, so it binds large fragments too weakly. A star marks what is adsorbed. Each fragment is alone in its cell on a clean face, where a film that grows is crowded and rough. Energies are electronic, with no zero-point energy unless they say so. The slab is Ta84N84, with its lowest 98 atoms held, in a cell of 1.96 nm² by 27.5 Å, with a dipole correction. Its k-mesh is 2×2 shifted for structures and 2×2 shifted for energies, which are extrapolated from a Gaussian smearing of 0.2 eV. Each energy had a search for lower electronic states. rev-vdW-DF2's also tested for a magnet, and the other methods have spin only where it found one. Free molecules and solids were relaxed in rev-vdW-DF2 too, in cells and meshes of their own, and each method has one cutoff for them and the slab. Atoms count as bonded within 1.22 times the sum of their covalent radii plus 0.1 Å, and hollows of different stacking aren't told apart. Wavenumbers are with the slab held still, so by the reduced mass the stretch of a bond to one of its atoms is too low, by up to about half where that atom is much the lighter.", "search": "The learned potential PET-MAD relaxed 112 starts, which were made by docking it at random sites. It then tried 96 changes to the lowest. Another learned potential relaxed 144 more starts. DFT relaxed 3 of the proposed structures.", "known_errors": ["Against 9 binding energies of H, O and small molecules on Ru, Rh and Ir, derived from measurements, the mean absolute error was 0.33 eV (29% of the mean size) in rev-vdW-DF2, 0.49 (43%) in r²SCAN+rVV10, 0.33 (29%) in optB88-vdW and 0.29 (25%) in RPBE. In rev-vdW-DF2, all of them were too strong. RPBE's error is mostly that of NH₃ and two alkanes, which it binds too weakly or not at all. In rev-vdW-DF2, 7 differences between them of over 0.2 eV (0.61 on average) were 25% off, and 100% had the right sign. So rev-vdW-DF2 missed our pass mark (0.2 eV and 25%, with differences under 50% off and 85% right in sign). Trends between faces are barely tested. No measured case had a halogen, a precursor or a large ligand, or was on Mo or a compound.", "In all 26 whole reactions that were checked against tabulated enthalpies (of metal halides, carbonyls and RuO₄), all four methods put the way from the gaseous precursor to the film too far uphill, by a mean 1.6 to 1.9 eV a molecule (47% to 57% of the mean size). Their spread doesn't show this error, and how it's shared among the steps is unknown.", "A random 75 early fragments were searched again, about three times as hard and from another seed. In rev-vdW-DF2 that found a state over 0.1 eV lower (3% of a mean formation energy) in 6 of them, by at most 0.8 eV. The larger ones among them had had about 50 to 65 starts on PET-MAD, where later ones have 112."], "first_starts_that_became_something_else_on_PET-MAD": {"Ta(N(CH3)2)4(NH)* + N(CH3)2*": 48, "Ta(N(CH3)2)3(NH)* + 2 N(CH3)2*": 24, "Ta(N(CH3)2)2(NH)* + 3 N(CH3)2*": 5, "Ta(N(CH3)2)4* + N(CH3)2* + NH*": 3, "others": 3}, "formation_energy_eV": {"reaction": "Ta(solid) + 10 CH4(g) + 6 NH3(g) → Ta(N(CH3)2)5(NH)* + 13.5 H2(g)", "rev-vdW-DF2": 4.89, "r²SCAN+rVV10": 5.39, "optB88-vdW": 4.16, "RPBE": 11.73, "range": "7.57 eV, 116% of their mean size (1.23 eV without RPBE)", "signs": "agree"}, "in_rev-vdW-DF2": {"bonded": "Ta to 1 N and 2 Ta; C to 1 Ta; H to 1 Ta; N to 1 Ta (×2); N to 2 Ta", "bonds_to_the_slab_Å": {"Ta1–N(s)": [2.56], "Ta1–Ta(s)": [3.18, 3.6], "C29–Ta(s)": [2.73], "H31–Ta(s)": [2.11], "N33–Ta(s)": [2.24], "N42–Ta(s)": [2.19], "N47–Ta(s)": [2.15, 2.23]}, "own_bonds_Å": {"Ta1–N6": 2.04, "C2–N6": 1.45, "N6–C7": 1.46, "Ta1–N15": 2.07, "C11–N15": 1.45, "N15–C16": 1.46, "Ta1–N24": 2.05, "C20–N24": 1.46, "N24–C25": 1.45, "C29–H31": 1.16, "Ta1–N33": 2.56, "C29–N33": 1.46, "N33–C34": 1.46, "Ta1–N42": 2.31, "C38–N42": 1.47, "N42–C43": 1.47, "Ta1–N47": 2.22}, "bader_charge_e": -1.16, "bader_charges_e": {"Ta1": 2.51, "C2": 0.32, "N6": -1.1, "C7": 0.33, "C11": 0.34, "N15": -1.08, "C16": 0.34, "C20": 0.34, "N24": -1.1, "C25": 0.32, "C29": 0.24, "N33": -1.12, "C34": 0.31, "C38": 0.3, "N42": -1.15, "C43": 0.3, "N47": -1.42}, "work_function_eV": {"clean": 4.27, "with_it": 3.55}, "d_band_centre_of_the_bonded_atoms_when_clean_eV": 0.9, "largest_move_of_a_slab_atom_Å": 0.2, "wavenumbers_cm-1": "42 54 69 77 96 100 122 126 131 146 163 169 187 202 215 222 231 232 244 247 259 266 269 276 284 291 295 303 316 318 322 331 335 343 358 359 367 385 403 407 416 434 467 474 500 504 522 526 534 544 584 660 793 904 913 929 934 955 1010 1015 1021 1023 1025 1027 1049 1058 1064 1072 1076 1096 1099 1104 1109 1111 1117 1118 1123 1131 1192 1197 1207 1210 1213 1294 1366 1368 1373 1378 1379 1392 1399 1401 1401 1405 1408 1411 1418 1419 1426 1431 1433 1437 1440 1442 1443 1448 1450 1454 1463 1465 1468 1476 1548 2297 2770 2802 2833 2839 2854 2862 2864 2867 2870 2878 2885 2891 2898 2906 2929 2929 2942 2946 2977 2980 2997 3006 3021 3023 3050 3056 3061 3066 3115 3267", "poses_and_their_eV_above_it_on_the_structures_mesh": [["Ta to 1 N and 2 Ta; C to 1 Ta; H to 1 Ta; N to 1 Ta (×2); N to 2 Ta", 0.0], ["Ta to 1 N and 2 Ta; H to 1 Ta; N to 1 Ta (×2); N to 2 Ta", 0.1], ["Ta to 1 Ta; N to 1 Ta (×2); N to 2 Ta", 0.6]], "structure_Å": "Ta1 0.00 0.00 2.38; C2 -1.92 2.54 2.63; H3 -2.13 2.32 1.57; H4 -1.61 3.60 2.70; H5 -2.86 2.45 3.20; N6 -0.91 1.65 3.18; C7 -0.54 2.16 4.50; H8 -1.44 2.26 5.15; H9 0.18 1.52 5.01; H10 -0.11 3.18 4.42; C11 -1.69 -0.61 5.01; H12 -1.33 -0.42 6.04; H13 -2.41 -1.44 5.09; H14 -2.23 0.28 4.67; N15 -0.58 -0.93 4.14; C16 0.00 -2.18 4.62; H17 -0.77 -2.98 4.68; H18 0.80 -2.54 3.96; H19 0.41 -2.08 5.64; C20 2.19 -0.28 4.61; H21 3.03 0.44 4.67; H22 2.54 -1.22 5.07; H23 1.36 0.10 5.21; N24 1.81 -0.49 3.21; C25 2.90 -1.21 2.58; H26 2.93 -2.27 2.93; H27 2.81 -1.23 1.50; H28 3.89 -0.78 2.85; C29 1.03 3.11 1.66; H30 -0.01 3.22 1.31; H31 1.77 3.87 1.20; H32 1.07 3.38 2.73; N33 1.55 1.78 1.38; C34 2.91 1.78 1.90; H35 3.46 2.69 1.62; H36 3.48 0.88 1.55; H37 2.93 1.69 3.00; C38 -2.03 -2.47 2.16; H39 -1.10 -3.04 2.00; H40 -2.25 -2.49 3.23; H41 -2.83 -3.00 1.62; N42 -1.91 -1.08 1.68; C43 -3.19 -0.45 2.01; H44 -3.23 0.59 1.67; H45 -4.03 -1.01 1.54; H46 -3.39 -0.49 3.09; N47 0.55 -1.37 0.73; H48 0.64 -2.28 1.21; Ta(s) 1.18 1.28 -0.77; Ta(s) -1.23 -0.94 -0.40; N(s) -0.68 0.96 0.11; Ta(s) 0.94 4.72 -0.55; Ta(s) 1.60 -1.89 -1.17"}, "run_times": ["a search for a fragment's poses with the learned potential PET-MAD (216 atoms): 4,173 s on 16 vCPUs (AMD EPYC).", "relaxations with a learned potential, and not DFT (216 atoms): 67 s on one shared H100.", "rev-vdW-DF2 relaxation of a slab, 4 runs (168 to 216 atoms): 202 to 2,852 s each on 16 vCPUs (AMD EPYC, Intel Xeon).", "a run of the DFT code that needed more memory, 3 runs (168 to 216 atoms): 261 to 475 s each on 16 vCPUs (AMD EPYC).", "rev-vdW-DF2 single point on a slab, with a search for lower electronic states, 3 runs (168 to 216 atoms): 890 to 1,668 s each on 32 vCPUs (AMD EPYC, Intel Xeon).", "r²SCAN+rVV10 single point on a slab, with a search for lower electronic states, 2 runs (168 to 216 atoms): 1,000 to 1,015 s each on 16 vCPUs (Intel Xeon).", "optB88-vdW single point on a slab, with a search for lower electronic states, 2 runs (168 to 216 atoms): 496 to 661 s each on 16 vCPUs (Intel Xeon).", "RPBE single point on a slab, with a search for lower electronic states, 2 runs (168 to 216 atoms): 241 to 431 s each on 16 vCPUs (AMD EPYC, Intel Xeon).", "rev-vdW-DF2 single point on a slab, with a search for lower electronic states (168 atoms): 192 s on 16 vCPUs (AMD EPYC).", "rev-vdW-DF2 force constants of an adsorbate by finite differences in the DFT code, 8 runs (216 atoms): 4,131 to 12,612 s each on 16 vCPUs (AMD EPYC, Intel Xeon)."]}